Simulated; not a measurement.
{"reaction": "[Cu(CH₂N₅)(H₂O)₅]⁺ + CH₂N₅⁻ ⇌ [Cu(CH₂N₅)₂(H₂O)₃] + 2 H₂O", "what": "Binding of CH₂N₅⁻, to give Cu(II) with 2 × 5-aminotetrazolate, at a net charge of 0", "ligand": {"name": "5-aminotetrazolate", "as_a_neutral_molecule": "CH₃N₅", "SMILES_without_its_movable_protons,_and_with_its_donors_numbered": "Nc1[n-:1][n:2][n:3][n:4]1"}, "about": "An equilibrium in water at 25 °C and infinite dilution, of the sort that decides what wet etches, cleans and polishes dissolve and keep in solution. A complex here has one central atom, and is given in its lowest form found, with whatever number of bound waters that has. Ions and ligands are crossed to fill series, so many of these species would really precipitate, polymerise or react further, or form too slowly to be seen, and none of that is considered.", "series": ["Binding of CH₂N₅⁻, to give M(II) with 2 × 5-aminotetrazolate, at a net charge of 0", "Binding of L, with a charge of −1, to give Cu(II) with 2 × L, at a net charge of 0", "Binding of CH₂N₅⁻, to give Cu(II) with n × 5-aminotetrazolate, at a net charge of +2 − n"], "method": {"solvent": "There are two models of the water, both inside a continuum. The fuller one gives each solute 12 explicit outer waters, beyond any that are bound to its centre. The other has no outer waters. The continuum has no hydrogen bonds, and hydrates small or highly charged ions too weakly, so without outer waters a reaction that neutralises charge is often too favourable by many powers of ten.", "structures": "The learned potential OrbMol-v2, with a cheap continuum and corrections from DFT, searched the number of bound waters, the donors, the protons' places, the shape and the conformation. The lowest forms were then relaxed in B3LYP-D4 by PySCF, in C-PCM water with SMD's radii, with def2-SVP on H to F, def2-TZVP on heavier atoms (less the main groups' f functions), and diffuse functions on N, chalcogens and halogens. They were ranked by their free energy in ωB97M-V, the main method, less 8 kJ/mol for each bound water, which is our estimate of its gain from outer waters. The lowest was given outer waters, as were any close second and any likely form with one or two more bound waters, which may last only among outer ones. The lowest of those was then taken, by that method and the potential's vibrations, or by DFT's own where those were in doubt. It's used in every method. The model with no outer waters uses the form from which that cluster was begun, which needn't be its own lowest. Except under its clusters, a species is described below as it is with no outer waters.", "outer_waters": "The learned potential searched about 250 arrangements of the outer waters on that form, and B3LYP-D4 relaxed the whole of the likeliest cluster in which the solute keeps its protons and ligands. Its vibrations are from one-sided differences of DFT's forces, less the potential's estimate of their anharmonic error. A solute X has the chemical potential of X(H₂O)₁₂, less that of (H₂O)₁₂ at a twelfth of the liquid's concentration. One minimum so stands for the liquid's many arrangements. Bound waters may come off as it relaxes, which leaves more than 12 outer ones, and those further ones are subtracted at water's own chemical potential. The solute's conformation isn't searched again among the waters, so it may keep an inner hydrogen bond that they would really open. A free ligand, or an ion with only water's ligands, usually has the mean of two or three independent searches. Any CCSD(T) value with outer waters is ωB97M-V's, plus what CCSD(T) changes in the reaction without them, in which each proton is for this counted as H₃O⁺ less H₂O. There is none if a species has another form among the waters.", "free_energies": "All methods share the terms for nuclear motion: a rigid rotor with B3LYP-D4's unscaled harmonic vibrations, from differences of its forces, with Grimme's free-rotor entropy for modes under about 100 cm⁻¹. Small imaginary wavenumbers, which waters' nearly free turns often give, count as real. The terms include the spin's multiplicity and the symmetry number, which for a complex and its clusters is that of its donors on the nearest ideal polyhedron, halved if it's chiral and its ligand isn't. A linear complex has the whole molecule's, if that is larger. Other forms, conformers and orbital degeneracy aren't counted. Solutes are at 1 mol/L, and water is the pure liquid.", "energies": "Final energies are single points by PySCF, in the def2-TZVPD basis with density fitting, in SMD's continuum of water at 25 °C, with SMD18's radii for Br and I and at least 2 Å for each metal. Elements past Kr have def2's scalar-relativistic core potentials, and there is no other relativity, no spin–orbit coupling and no counterpoise correction. The second continuum is C-PCM, with 1.2 times the van der Waals radii (1.32 Å for H, and at least 2.4 Å for metals) and no surface tensions. The values in a vacuum are on the same structures. There most ions with two or more negative charges don't bind their last electrons, which only the basis holds in. Open shells are unrestricted. Several fillings of the centre's open shell were tried where its levels lie close.", "water": "With outer waters, a water molecule's chemical potential is the step from (H₂O)₁₂ to (H₂O)₁₃, by the means of about 16 searches of each. Without them, it's that of one molecule in the continuum, at 55.34 mol/L.", "properties": "Charges, spins and Wiberg's bond orders are of ωB97M-V's orbitals in SMD, in intrinsic atomic orbitals that are built on the free atoms' Hartree–Fock orbitals. The frontier levels are that calculation's too, where the lowest empty one is often a diffuse state, and the dipole is about the centre of mass.", "tests": "Of 464 species that were searched again with twice the starts, 13 came out over 14 kJ/mol lower with outer waters, which is 2.5 powers of ten in a constant, and 13 as much higher. The largest fall was 25 kJ/mol. Of 925 searches of outer waters on ions that had several, 1 ended over 25 kJ/mol above their middle one, or the lower of two. Such a stray is left out, but wouldn't be noticed in a complex with a ligand, which nearly always has only one. In 189 reactions with no outer waters, ωB97M-V/def2-QZVPPD was 2.9 kJ/mol from the main method on average (4.2% of their free energies' mean size). In 189 reactions with no outer waters, ωB97M-V by Psi4 was 0.9 kJ/mol from the main method on average (1.3% of their free energies' mean size).", "runs": "The runs below include those on rival forms, whose warnings needn't apply to the forms that are used."}, "doubts": ["Some of these results are doubtful; see the notes after them."], "results": [{"model": "with 12 outer waters", "equation": "[Cu(CH₂N₅)(H₂O)₅]⁺ + CH₂N₅⁻ ⇌ [Cu(CH₂N₅)₂(H₂O)₃] + 2 H₂O", "known_error": "Against 553 binding constants that were measured, or follow from measured constants, ωB97M-V's values with 12 outer waters were 2.5 powers of ten off on average (50% of their mean size), with a mean error of +1.8. The other methods' average misses were: PBE0-D3(BJ) 3.3, r²SCAN-D4 2.9, CCSD(T) 2.5 (on 131). Between like-charged cases that differ only in the ion or the ligand, the 2741 changes were off by 67% of their measured mean size, and 92% of the 1754 of a power of ten or more had the right sign. Within one oxidation state, the 2708 changes were off by 67% of their measured mean size, and 92% of the 1736 of a power of ten or more had the right sign. The check of ωB97M-V, whose marks were 2 powers of ten, 50% and 85%, was missed. For the 270 with a ligand that we class, like this one, as binding by one donor, the mean error was +0.3, with a standard deviation of 1.9. For the 47 with this case's charges, the mean error was +0.0, with a standard deviation of 2.1. For the 59 with this ion, the mean error was +2.8, with a standard deviation of 2.0. Too few have this ligand to give an error for those.", "scatter": "Independent searches of one solute's outer waters scatter by about 6 kJ/mol, which here is a standard deviation of about 1.5 in the value.", "log₁₀ K of binding": {"ωB97M-V": 3.3, "PBE0-D3(BJ)": 4.3, "r²SCAN-D4": 3.4}, "agreement": "The 3 methods agree in sign, and span 1.0, or 30% of ωB97M-V's value. They share the structures and the model of the water, whose errors aren't in that spread."}, {"model": "with no outer waters", "equation": "[Cu(CH₂N₅)(H₂O)₅]⁺ + CH₂N₅⁻ ⇌ [Cu(CH₂N₅)₂(H₂O)₃] + 2 H₂O", "known_error": "Against 553 binding constants that were measured, or follow from measured constants, ωB97M-V's values with no outer waters were 9.3 powers of ten off on average (185% of their mean size), with a mean error of +9.3. The other methods' average misses were: PBE0-D3(BJ) 10.0, r²SCAN-D4 10.1, LC-ωPBE-D3(BJ) 10.4, CCSD(T) 9.1 (on 188). Between like-charged cases that differ only in the ion or the ligand, the 2741 changes were off by 121% of their measured mean size, and 93% of the 1754 of a power of ten or more had the right sign. Within one oxidation state, the 2708 changes were off by 120% of their measured mean size, and 93% of the 1736 of a power of ten or more had the right sign. The check of ωB97M-V, whose marks were 2 powers of ten, 50% and 85%, was missed. For the 270 with a ligand that we class, like this one, as binding by one donor, the mean error was +6.9, with a standard deviation of 5.1. For the 47 with this case's charges, the mean error was +7.4, with a standard deviation of 4.2. For the 59 with this ion, the mean error was +9.6, with a standard deviation of 5.4. Too few have this ligand to give an error for those.", "log₁₀ K of binding": {"ωB97M-V": 7.5, "PBE0-D3(BJ)": 8.7, "r²SCAN-D4": 8.3, "LC-ωPBE-D3(BJ)": 9.7}, "agreement": "The 4 methods agree in sign, and span 2.2, or 29% of ωB97M-V's value. They share the structures and the model of the water, whose errors aren't in that spread.", "in_another_continuum": {"ωB97M-V in C-PCM": 7.5}}], "free_energy's_parts_kJ_per_mol": {"ωB97M-V energy in a vacuum": -439.8, "ωB97M-V SMD solvation": 390.3, "B3LYP-D4 nuclear motion, with spin and symmetry": 7.0, "total with no outer waters": -42.5, "ωB97M-V change to the model with outer waters": 23.5, "total with 12 outer waters": -19.1}, "species": [{"species": "[Cu(CH₂N₅)(H₂O)₅]⁺", "spin": "doublet", "spins_tried": ["doublet"], "ωB97M-V_⟨S²⟩": 0.752, "coordination_number": 6, "shape": "octahedral", "opposite_each_other": ["H₂O and H₂O", "H₂O and H₂O", "H₂O and ring N (like atom 1) of CH₂N₅"], "bonds_to_the_centre": [{"donor": "ring N (like atom 1) of CH₂N₅", "B3LYP-D4_lengths_Å": [1.963], "ωB97M-V_bond_orders": [0.28]}, {"donor": "H₂O", "B3LYP-D4_lengths_Å": [2.018, 2.075, 2.081, 2.323, 2.377], "ωB97M-V_bond_orders": [0.17, 0.16, 0.15, 0.07, 0.06]}], "ωB97M-V_charges_e": {"Cu": 1.43, "CH₂N₅": -0.7, "H₂O, on average": 0.06}, "ωB97M-V_spin_on_the_centre": 0.77, "most_positive_proton": {"on": "O", "ωB97M-V_charge_e": 0.441, "B3LYP-D4_bond_length_Å": 0.972}, "ωB97M-V_levels_eV": {"highest filled": -9.527, "lowest empty": -0.787}, "ωB97M-V_dipole_D": 15.27, "ωB97M-V_SMD_solvation_energy_kJ_per_mol": -372.3, "B3LYP-D4_zero_point_energy_kJ_per_mol": 462.5, "symmetry_number": 4, "searched": {"relaxations by the learned potential": 660, "constitutions ranked by DFT": 90, "forms that DFT began to relax": 10}, "other_forms": [{"form": "[Cu(CH₂N₅)(H₂O)₅]⁺", "spin": "doublet", "shape": "octahedral", "donors": {"ring N (like atom 2) of CH₂N₅": 1, "H₂O": 5}, "free_energy_above_it_with_no_outer_waters_kJ_per_mol": {"ωB97M-V": -3.2, "PBE0-D3(BJ)": -5.1, "r²SCAN-D4": -8.4, "LC-ωPBE-D3(BJ)": -4.4}}, {"form": "[Cu(CH₂N₅)(H₂O)₄]⁺", "spin": "doublet", "shape": "square pyramidal", "donors": {"ring N (like atom 1) of CH₂N₅": 1, "H₂O": 4}, "free_energy_above_it_with_no_outer_waters_kJ_per_mol": {"ωB97M-V": 1.8, "PBE0-D3(BJ)": -2.1, "r²SCAN-D4": 1.2, "LC-ωPBE-D3(BJ)": -4.4}}], "forms_compared_with_outer_waters": {"about": "Each is from its own search, and as DFT left it. Their free energies are by ωB97M-V and the learned potential's vibrations, and are unsure by about 10 kJ/mol. ", "forms": [{"form": "[Cu(CH₂N₅)(H₂O)₅]⁺", "spin": "doublet", "shape": "octahedral", "donors": {"ring N (like atom 1) of CH₂N₅": 1, "H₂O": 5}, "free_energy_kJ_per_mol": 0}, {"form": "[Cu(CH₂N₅)(H₂O)₅]⁺", "spin": "doublet", "shape": "octahedral", "donors": {"ring N (like atom 2) of CH₂N₅": 1, "H₂O": 5}, "free_energy_kJ_per_mol": 8}]}, "its_clusters_with_outer_waters": [{"hydrogen_bonds_given_to_the_outer_waters": 9, "hydrogen_bonds_taken_from_them": 5, "ωB97M-V_charge_on_them_e": 0.33, "B3LYP-D4_bonds_to_the_centre_Å": {"ring N (like atom 1) of CH₂N₅": [1.991], "H₂O": [1.991, 2.058, 2.094, 2.427, 2.471]}, "ωB97M-V_chemical_potential_less_that_with_no_outer_waters_kJ_per_mol": -16.1}]}, {"species": "CH₂N₅⁻", "spin": "singlet", "most_positive_proton": {"on": "N", "ωB97M-V_charge_e": 0.323, "B3LYP-D4_bond_length_Å": 1.018}, "ωB97M-V_most_negative_donor's_charge_e": -0.46, "ωB97M-V_levels_eV": {"highest filled": -8.246, "lowest empty": 1.527}, "ωB97M-V_dipole_D": 6.86, "ωB97M-V_SMD_solvation_energy_kJ_per_mol": -283.6, "B3LYP-D4_zero_point_energy_kJ_per_mol": 131.9, "symmetry_number": 1, "searched": {"relaxations by the learned potential": 176, "constitutions ranked by DFT": 1, "forms that DFT began to relax": 3}, "its_clusters_with_outer_waters": [{"hydrogen_bonds_given_to_the_outer_waters": 1, "hydrogen_bonds_taken_from_them": 5, "ωB97M-V_charge_on_them_e": -0.41, "ωB97M-V_chemical_potential_less_that_with_no_outer_waters_kJ_per_mol": 4.0}, {"hydrogen_bonds_given_to_the_outer_waters": 1, "hydrogen_bonds_taken_from_them": 6, "ωB97M-V_charge_on_them_e": -0.39, "ωB97M-V_chemical_potential_less_that_with_no_outer_waters_kJ_per_mol": 0.6}, {"hydrogen_bonds_given_to_the_outer_waters": 2, "hydrogen_bonds_taken_from_them": 6, "ωB97M-V_charge_on_them_e": -0.38, "ωB97M-V_chemical_potential_less_that_with_no_outer_waters_kJ_per_mol": 3.7}]}, {"species": "[Cu(CH₂N₅)₂(H₂O)₃]", "spin": "doublet", "spins_tried": ["doublet"], "ωB97M-V_⟨S²⟩": 0.752, "coordination_number": 5, "shape": "square pyramidal", "opposite_each_other": ["H₂O and H₂O", "ring N (like atom 1) of CH₂N₅ and ring N (like atom 1) of CH₂N₅"], "bonds_to_the_centre": [{"donor": "ring N (like atom 1) of CH₂N₅", "B3LYP-D4_lengths_Å": [1.955, 1.959], "ωB97M-V_bond_orders": [0.27, 0.26]}, {"donor": "H₂O", "B3LYP-D4_lengths_Å": [2.062, 2.085, 2.281], "ωB97M-V_bond_orders": [0.16, 0.16, 0.07]}], "ωB97M-V_charges_e": {"Cu": 1.39, "CH₂N₅, on average": -0.75, "H₂O, on average": 0.04}, "ωB97M-V_spin_on_the_centre": 0.74, "most_positive_proton": {"on": "O", "ωB97M-V_charge_e": 0.424, "B3LYP-D4_bond_length_Å": 0.971}, "ωB97M-V_levels_eV": {"highest filled": -9.235, "lowest empty": -0.689}, "ωB97M-V_dipole_D": 14.81, "ωB97M-V_SMD_solvation_energy_kJ_per_mol": -204.0, "B3LYP-D4_zero_point_energy_kJ_per_mol": 479.5, "symmetry_number": 2, "searched": {"relaxations by the learned potential": 616, "constitutions ranked by DFT": 64, "forms that DFT began to relax": 15}, "other_forms": [{"form": "[Cu(CH₂N₅)₂(H₂O)₄]", "spin": "doublet", "shape": "octahedral", "donors": {"ring N (like atom 1) of CH₂N₅": 2, "H₂O": 4}, "free_energy_above_it_with_no_outer_waters_kJ_per_mol": {"ωB97M-V": 9.4, "PBE0-D3(BJ)": 9.0, "r²SCAN-D4": 7.3, "LC-ωPBE-D3(BJ)": 13.7}}, {"form": "[Cu(CH₂N₅)₂(H₂O)₂]", "spin": "doublet", "shape": "square planar", "donors": {"ring N (like atom 1) of CH₂N₅": 2, "H₂O": 2}, "free_energy_above_it_with_no_outer_waters_kJ_per_mol": {"ωB97M-V": 9.0, "PBE0-D3(BJ)": 5.2, "r²SCAN-D4": 9.2, "LC-ωPBE-D3(BJ)": 4.5}}], "B3LYP-D4_harmonic_wavenumbers_cm⁻¹": "38 42 56 66 81 104 108 119 146 168 175 185 200 207 214 227 295 309 322 323 336 339 344 354 392 454 464 485 552 591 694 702 724 726 734 743 751 753 798 821 867 1047 1049 1123 1130 1146 1149 1165 1169 1187 1190 1322 1323 1482 1486 1522 1544 1552 1575 1594 1610 1617 3447 3505 3512 3538 3600 3603 3637 3727 3760 3837", "B3LYP-D4_atoms_Å": "Cu 0.000 0.000 0.000; N -2.284 2.412 0.718; C -0.982 2.806 0.460; N 0.020 1.942 0.226; N 1.108 2.689 -0.039; N 0.768 3.939 0.016; N -0.539 4.057 0.331; H -2.362 1.749 1.491; H -2.912 3.202 0.863; N -2.199 -2.597 -0.357; C -0.862 -2.821 -0.656; N 0.097 -1.896 -0.482; N 1.239 -2.453 -0.928; N 0.971 -3.644 -1.364; N -0.341 -3.916 -1.207; H -2.790 -3.386 -0.618; H -2.355 -2.359 0.625; O -1.831 0.145 -0.986; O 2.041 -0.023 0.293; O -0.788 -0.397 2.103; H -2.372 0.849 -0.565; H -2.315 -0.707 -0.884; H 2.416 0.821 -0.021; H 2.414 -0.739 -0.259; H -0.717 0.386 2.671; H -1.733 -0.620 2.112", "its_clusters_with_outer_waters": [{"hydrogen_bonds_given_to_the_outer_waters": 4, "hydrogen_bonds_taken_from_them": 6, "ωB97M-V_charge_on_them_e": -0.09, "B3LYP-D4_bonds_to_the_centre_Å": {"ring N (like atom 1) of CH₂N₅": [1.972, 1.98], "H₂O": [2.029, 2.101, 2.275]}, "ωB97M-V_chemical_potential_less_that_with_no_outer_waters_kJ_per_mol": -8.0}], "the_first_cluster's_B3LYP-D4_atoms_Å": "Cu 0.000 0.000 0.000; N -1.974 2.474 1.150; C -0.737 2.834 0.683; N 0.151 1.968 0.159; N 1.203 2.706 -0.233; N 0.958 3.947 0.026; N -0.250 4.077 0.607; H -1.975 1.601 1.686; H -2.481 3.227 1.609; N -2.397 -2.407 -0.176; C -1.155 -2.693 -0.708; N -0.093 -1.874 -0.609; N 0.899 -2.453 -1.307; N 0.449 -3.557 -1.808; N -0.836 -3.748 -1.457; H -3.083 -3.136 -0.365; H -2.368 -2.199 0.825; O -1.873 0.292 -0.908; O 1.903 -0.213 0.672; O -0.958 -0.120 2.060; H -2.355 1.018 -0.467; H -2.408 -0.521 -0.755; H 2.584 0.140 0.042; H 2.147 -1.147 0.932; H -0.240 0.248 2.627; H -1.093 -1.041 2.384; O -1.194 -2.643 3.057; H -1.940 -2.853 3.638; H -0.983 -3.482 2.564; O -2.341 -6.024 -1.805; H -3.055 -5.835 -2.433; H -1.793 -5.190 -1.771; O 2.446 -2.620 1.652; H 1.871 -3.294 1.258; H 2.061 -2.440 2.549; O -0.578 -4.938 1.792; H -1.425 -5.300 1.422; H -0.007 -4.796 1.022; O 2.634 6.054 0.863; H 2.120 5.343 0.407; H 2.528 6.839 0.304; O 1.319 -1.903 4.042; H 0.394 -2.153 3.818; H 1.347 -0.930 3.921; O 1.709 3.398 4.060; H 1.316 4.194 3.622; H 2.655 3.597 4.133; O 0.619 5.628 2.837; H 0.084 5.184 2.141; H 1.381 5.967 2.319; O 3.385 1.181 -1.084; H 4.227 1.526 -0.751; H 2.713 1.878 -0.870; O 1.340 0.807 3.240; H 1.472 1.755 3.484; H 1.745 0.677 2.358; O -2.951 -5.925 0.853; H -3.639 -5.254 0.978; H -2.829 -5.985 -0.129; O 1.855 -5.351 -3.444; H 1.385 -4.696 -2.868; H 2.658 -4.893 -3.732"}], "notes_on_the_results": {"doubts": ["[Cu(CH₂N₅)(H₂O)₅]⁺: In a cluster with outer waters: It has an imaginary wavenumber of 106i cm⁻¹, which was counted as real, so it may not be a minimum."]}, "run_times": ["a search by a learned potential (OrbMol-v2, with a cheap continuum), with single points by B3LYP-D4 in C-PCM water in PySCF (24 atoms): 476 s on 16 vCPUs (Intel Xeon).", "relaxation of the likeliest forms by B3LYP-D4 in C-PCM water, in PySCF, 4 runs (24 to 29 atoms): 278 to 1,953 s each on 16 vCPUs (AMD EPYC, Intel Xeon).", "a search by a learned potential (OrbMol-v2, with a cheap continuum), with single points and forces by B3LYP-D4 in C-PCM water in PySCF, 4 runs (24 to 29 atoms): 802 to 1,645 s each on 16 vCPUs (AMD EPYC, Intel Xeon).", "a search by a learned potential (OrbMol-v2, with a cheap continuum), with single points by B3LYP-D4 in C-PCM water in PySCF, 2 runs (3 to 8 atoms): 18 to 96 s each on 8 vCPUs (AMD EPYC).", "relaxation of the likeliest forms by B3LYP-D4 in C-PCM water, in PySCF, 2 runs (3 to 8 atoms): 17 to 67 s each on 4 vCPUs (AMD EPYC).", "vibrations by B3LYP-D4 in C-PCM water, in PySCF, 2 runs (3 to 8 atoms): 5 to 66 s each on 4 vCPUs (AMD EPYC).", "def2-TZVPD single points in PySCF, in four functionals in SMD water, and in ωB97M-V also in C-PCM and a vacuum, 7 runs (3 to 24 atoms): 11 to 1,517 s each on 4 vCPUs (AMD EPYC, Intel Xeon).", "vibrations by B3LYP-D4 in C-PCM water, in PySCF, 4 runs (21 to 24 atoms): 724 to 1,387 s each on 16 vCPUs (AMD EPYC, Intel Xeon).", "a search of outer waters by a learned potential (OrbMol-v2, with a cheap continuum), 7 runs (44 to 65 atoms): 732 to 1,611 s each on 32 vCPUs (AMD EPYC, Intel Xeon).", "relaxation with outer waters by B3LYP-D4 in C-PCM water, in PySCF, 4 runs (60 to 65 atoms): 1,076 to 2,227 s each on 32 vCPUs (AMD EPYC, Intel Xeon).", "def2-TZVPD single points in PySCF, in three functionals in SMD water, 3 runs (60 to 62 atoms): 1,342 to 1,475 s each on 32 vCPUs (AMD EPYC).", "vibrations with outer waters by B3LYP-D4 in C-PCM water, in PySCF, 14 runs (44 to 62 atoms): 1,327 to 4,725 s each on 32 vCPUs (AMD EPYC, Intel Xeon).", "relaxation with outer waters by B3LYP-D4 in C-PCM water, in PySCF, 3 runs (44 atoms): 413 to 615 s each on 16 vCPUs (AMD EPYC, Intel Xeon).", "def2-TZVPD single points in PySCF, in three functionals in SMD water, 3 runs (44 atoms): 691 to 751 s each on 16 vCPUs (Intel Xeon).", "def2-TZVPD single points in PySCF, in four functionals in SMD water, and in ωB97M-V also in C-PCM and a vacuum, 8 runs (23 to 29 atoms): 1,201 to 1,533 s each on 8 vCPUs (AMD EPYC, Intel Xeon).", "vibrations by B3LYP-D4 in C-PCM water, in PySCF, 2 runs (26 to 29 atoms): 850 to 1,623 s each on 32 vCPUs (AMD EPYC).", "def2-TZVPD single points in PySCF, in three functionals in SMD water (65 atoms): 2,086 s on 60 vCPUs (AMD EPYC)."]}